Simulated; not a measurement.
{"formula": "InSe", "space_group": "C2/m", "property": "a calculation that gave no result", "of": {"calculation": "a search for hops in a learned potential", "settings": {"ion": "Se", "by": "interstitial"}}, "method": {"name": "a search for hops in a learned potential, for the crystal as relaxed in r²SCAN+rVV10", "program": "UPET 0.3.1, and the DFT code"}, "notes": ["The remaining notes are on the crystal's structure and ground state.", "The gap in r²SCAN+rVV10 is typically 20 to 30% too narrow, by our tests."], "caution": "The crystal's structure or ground state is in some doubt; see the notes after the results.", "structure": {"cell": {"a": 11.752, "b": 4.106, "c": 4.711, "beta": 110.35}, "sites": [["In", "4i", 0.1131, 0, 0.4644], ["Se", "4i", 0.3424, 0, 0.8506]], "relaxed_in": "r²SCAN+rVV10", "starting_structure": "a calculated one from the Materials Project"}, "ground_state": {"method": "r²SCAN+rVV10", "program": "dft", "energy_above_hull_meV_per_atom": 14, "magnetic_order": "none"}, "notes_on_the_results": {"notes": ["No barrier is given for interstitial Se, since the learned potential PET-MAD lets the extra Se bond to another, as a neutral atom would and an ion wouldn't, so it may have missed the ion's own hops. So DFT had no sound path to calculate. The search ran in the learned potential PET-MAD, in a supercell of 48 atoms that repeats every 11.1 Å, with the crystal's lattice held. The interstitial and its saddles were then relaxed again in a cell of 288 atoms (18.8 Å), whose energies are given. The potential has no notion of charge. The interstitial can rest in several forms. Form A is at (0.49, 0.29, 0.35), with 2 In at 2.47 Å and 2 Se at 3.06 to 3.10 Å (1 atom of In has moved 1.0 Å). Form B, which is 0.42 eV higher, is a pair of Se atoms 2.32 Å apart that share one Se site. Form C, which is 0.70 eV higher, is at (0.13, 0.00, 0.13), with 2 In at 2.66 to 3.06 Å and 2 Se at 2.53 Å (1 atom of In has moved 1.0 Å). Energies are counted from the interstitial's lowest form. The interstitial's lowest hops are one from form A to form A, of 1.38 Å in the ac plane, with its saddle at 0.14 eV (0.31 in the smaller cell); one from form A to form A, of 1.72 Å along b, at 0.26 eV (0.44 in the smaller cell); one from form A to form B, in which 2 atoms move together, by 1.53 and 1.00 Å, at 0.63 eV; one from form A to form B, in which 2 atoms move together, by 2.55 and 1.00 Å, at 0.65 eV; one from form B to form B, in which 3 atoms move together, by 3.18, 1.00 and 1.00 Å, at 0.65 eV. Of 25 candidate hops, 14 were followed to a saddle. The search dropped 2 of the 25 beforehand, for lying over about 5 eV halfway or for sliding to another resting place. As the potential relaxes them, without DFT, the hops that it followed to a saddle cross the crystal along b at 0.63 eV. That figure doesn't count as a value. Every barrier, place, length and energy here, but the perfect crystal's, comes from structures that the learned potential relaxed and DFT didn't. In the supercell the potential has 0.66 eV for the saddle that limits its own easiest path, and on the same structures, with no atom moved, a second potential, PET-OMat, has 0.48 eV.", "The remaining notes are on the crystal's structure and ground state.", "The crystal lies 14 meV per atom above another structure of this formula, one from the Materials Project in space group R3m."]}, "run_times": {"this_calculation": ["The learned potential PET-MAD, relaxations and nudged elastic bands for an interstitial's hops, then single points of the smaller cell in PET-OMat (49 atoms, at least 14 paths, minima and saddles relaxed again with 289 atoms): 52 min on 16 vCPUs (Intel Xeon)."]}}